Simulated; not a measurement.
{"formula": "MnFe2Pd9", "space_group": "P4/mmm", "property": "electric field gradients and quadrupole couplings", "method": {"name": "r²SCAN", "program": "our DFT code", "known_error": "In our tests on 74 crystals, none a known magnet or with a U, 83 quadrupole couplings lay typically 10% from the measured ones, but small ones can be far off, and in four salts with nearly degenerate d orbitals Fe's Mössbauer splittings were mostly 1.6 to 3 times too large."}, "notes": ["The gradients are for atoms at rest. Vzz is the tensor's principal value of largest size. A coupling is the size of eQVzz/h, for the isotope's tabulated quadrupole moment Q (Stone, IAEA, INDC(NDS)-0833, 2021). A site's number counts its element's sites in the structure's order.", "The gradients are those of the magnetic state, whose order, uneven filling of the orbitals or slight distortion can give a site a gradient or an asymmetry that the structure's symmetry forbids. Where it makes a site's atoms differ, the largest is given. An NQR line leaves out the hyperfine field of that order, which would split it.", "The remaining notes are on the crystal's structure and ground state.", "r²SCAN puts the magnetic metals Cr, Fe and Co too low in energy beside many of their compounds, so one that has been made can seem unstable, most of all where that element is among its competing phases.", "r²SCAN can give a metal moments that are too large, or that the real one lacks, and can choose the wrong order."], "caution": "Some of these results are doubtful; see the notes after them.", "values": {"sites": {"Mn": {"Vzz_1e21_V_per_m2": 0.23, "asymmetry": 0.0, "Vzz_axis": "along c", "isotope": "55Mn", "quadrupole_coupling_size_MHz": 1.84, "highest_NQR_line_MHz": 0.551}, "Fe": {"Vzz_1e21_V_per_m2": -0.1, "asymmetry": 0.0}, "Pd1": {"Vzz_1e21_V_per_m2": -2.48, "asymmetry": 0.0, "isotope": "105Pd", "quadrupole_coupling_size_MHz": 39.6, "highest_NQR_line_MHz": 11.9}, "Pd2": {"Vzz_1e21_V_per_m2": -2.61, "asymmetry": 0.04, "isotope": "105Pd", "quadrupole_coupling_size_MHz": 41.6, "highest_NQR_line_MHz": 12.5}, "Pd3": {"Vzz_1e21_V_per_m2": -2.85, "asymmetry": 0.0, "isotope": "105Pd", "quadrupole_coupling_size_MHz": 45.4, "highest_NQR_line_MHz": 13.6}, "Pd4": {"Vzz_1e21_V_per_m2": -2.68, "asymmetry": 0.02, "isotope": "105Pd", "quadrupole_coupling_size_MHz": 42.8, "highest_NQR_line_MHz": 12.8}}}, "structure": {"cell": {"a": 3.871, "c": 11.627}, "sites": [["Mn", "1a", 0, 0, 0], ["Fe", "2g", 0, 0, 0.3327], ["Pd", "1c", 0.5, 0.5, 0], ["Pd", "2e", 0, 0.5, 0.5], ["Pd", "2h", 0.5, 0.5, 0.3353], ["Pd", "4i", 0, 0.5, 0.1708]], "relaxed_in": "r²SCAN", "starting_structure": "a calculated one from the Alexandria database"}, "ground_state": {"method": "r²SCAN", "program": "our DFT code", "energy_above_hull_meV_per_atom": 1, "magnetic_order": "ferromagnetic"}, "notes_on_the_results": {"notes": ["At Mn, a coarser mesh of k-points changes the gradient by 16%.", "By Löwdin's projections, Mn's d orbitals hold 5.44 electrons, and dxy + dx²−y² − (dxz + dyz)/2 − dz² is +0.01, with z along the axis of Vzz. These counts move charge from anions to cations, so they compare only between sites with like neighbours, and to about 0.03 electron. A positive imbalance makes Vzz more positive, but uneven p orbitals, which aren't counted, often outweigh it.", "The gradient at Pd1, Pd2, Pd3 and Pd4 is what is left of large parts that cancel. In our repeats of gradients over 0.3 × 10²¹ V/m² that passed our other checks, our DFT code's and VASP's sizes differed by over a quarter at 3 of 36 sites of Pd and 12 of 55 of Pt.", "At Fe, Pd1, Pd2, Pd3 and Pd4, a coarser mesh of k-points may change the gradient by up to a quarter, or by 0.04 × 10²¹ V/m² where it is small."]}, "run_times": {"this_property": ["Our DFT code, r²SCAN single point with electric field gradients, 2 runs (12 atoms, spin-polarised): 44 s (486 k-points) and 64 s (1,152 k-points) on 16 vCPUs (AMD EPYC).", "Our DFT code, r²SCAN single point (12 atoms, 486 k-points, spin-polarised): 38 s on 16 vCPUs (AMD EPYC).", "Together these used 39 vCPU-minutes."]}}